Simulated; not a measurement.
{"formula": "Cu5Sc5O13", "space_group": "P1", "property": "surface energy and band edges", "of": {"face": "(2 1 1)", "terminations": ["O, with 2 O at 0.09 Å beneath it as cut", "O, with O at 1.07 Å and 3 O at 1.19 Å beneath it as cut"]}, "method": {"name": "r²SCAN on a slab, with HSE06 for the band edges that are marked so", "program": "dft", "known_error": "Magnets with a gap are untested, and on ten faces of other crystals ionisation energies were on average 0.8 eV too low in r²SCAN and 0.4 eV off in HSE06, and up to 1.7 and 1.1 too low."}, "notes": ["Those differ slightly, which adds to the error of any difference between the runs, and can by itself fail a check.", "The slab was started in the crystal's magnetic order, and no other was tried at the face.", "The band edges given are the crystal's own.", "The surface stress is rough: in our test on one face of a metal, it went from 0.8 to 1.9 N/m with the mesh and the thickness.", "The moments are sizes, for each element's outermost atoms, however deep those lie. Each is within a sphere whose radius is about 0.4 of its atom's shortest bond, so a change in that bond at the face changes the value by that alone.", "The cut parts a slightly buckled plane of atoms, and a face that ends in the whole plane can have very different values.", "The cut breaks 11.2 Sc–O (2.11 to 2.32 Å) and 4.1 Cu–O (1.82 to 1.95 Å) bonds per nm², for the two new faces together.", "The slab's two sides differ, so its energy and stress are their means, and any pair of numbers is in the order of the terminations.", "The slab's atoms weren't shaken in DFT, so any distortion that orders the orbitals at the face may have been missed. In our tests with a U on six faces whose ions have a choice of orbitals, shaking lowered two surface energies, by 12 and 23%.", "The slab is bare and stoichiometric. A learned potential (PET-OMat) chose its cut and starting positions, from which r²SCAN relaxed it, with its middle held. A reconstruction may have been missed.", "The remaining notes are on the crystal's structure and ground state.", "r²SCAN can choose the wrong magnetic order, or give one to a crystal that really has none."], "caution": "Some of these results are doubtful; see the notes after them.", "structure": {"cell": {"a": 5.748, "b": 5.948, "c": 8.702, "alpha": 71.32, "beta": 70.71, "gamma": 81.2}, "sites": [["Cu", "1a", 0, 0, 0], ["Cu", "1a", 0.16, 1.0007, 0.6283], ["Cu", "1a", 0.3537, 0.0085, 0.2411], ["Cu", "1a", 0.5577, 1, 0.8449], ["Cu", "1a", 0.7501, 0.0157, 0.4428], ["Sc", "1a", 0.0619, 0.5141, 0.3305], ["Sc", "1a", 0.2613, 0.4582, 0.9442], ["Sc", "1a", 0.4607, 0.5545, 0.524], ["Sc", "1a", 0.6643, 0.5118, 0.1282], ["Sc", "1a", 0.8616, 0.4602, 0.7379], ["O", "1a", 0.1625, 0.67, 0.7115], ["O", "1a", 0.1643, 0.3328, 0.5536], ["O", "1a", 0.2903, 0.0557, 0.0381], ["O", "1a", 0.3415, 0.3321, 0.1846], ["O", "1a", 0.3866, 0.6872, 0.2847], ["O", "1a", 0.4232, 0.9568, 0.446], ["O", "1a", 0.5272, 0.3358, 0.7482], ["O", "1a", 0.5726, 0.6648, 0.8963], ["O", "1a", 0.7424, 0.3426, 0.3713], ["O", "1a", 0.813, 0.6899, 0.4996], ["O", "1a", 0.8956, 0.0486, 0.8035], ["O", "1a", 0.9147, 0.3235, 0.979], ["O", "1a", 0.9911, 0.6703, 0.0928]], "relaxed_in": "r²SCAN", "starting_structure": "a calculated one from the Materials Project", "slab": {"atoms": 138, "thickness_A": 16.3, "surface_cell": {"a": 8.83, "b": 11.57, "gamma": 106.5}}}, "values": {"mean_surface_energy_J_per_m2": 0.93, "ionisation_energy_eV": [5.24, 5.39], "electron_affinity_eV": [5.0, 5.16], "ionisation_energy_hse06_eV": [5.85, 5.72], "electron_affinity_hse06_eV": [5.05, 4.91], "work_function_eV": [5.1, 5.25], "mean_tensile_surface_stress_averaged_over_directions_N_per_m": 1.4, "outer_atoms_move_out_from_slab_middle_A": [{"O": 0.09}, {"O": -0.9}], "moment_within_spheres_of_topmost_atoms_μB": [{"Cu": {"least": 0.01, "greatest": 0.48}}, {"Cu": 0.47}], "their_moment_within_spheres_in_the_crystal_μB": [{"Cu": {"least": 0.13, "greatest": 0.55}}, {"Cu": 0.56}]}, "ground_state": {"method": "r²SCAN", "program": "dft", "energy_above_hull_meV_per_atom": 59, "magnetic_order": "ferrimagnetic"}, "notes_on_the_results": {"notes": ["Relaxing forms new Cu–O bonds of 1.86 Å in place of severed ones.", "It moves O atoms by up to 1.6 Å, so the values are of a face that has rearranged, and may no longer end as it was cut.", "The slab has next to no gap. That may be because its faces have states of their own or charge passes between them, but also because its d or f electrons have filled other orbitals than in the crystal, so all its values are doubtful.", "HSE06 was run on a mesh that is coarse for a slab with no gap, so its band edges are less sure.", "Another cut of this face gives 0.9 J/m², as the mean of its two sides.", "The remaining notes are on the crystal's structure and ground state.", "Without a U, the gap in r²SCAN of a compound with moments on an open d shell can be several times too narrow."]}, "run_times": {"this_property": ["The learned potential PET-OMat, first guess at the structure, which DFT may not use (23 atoms): 13 s on 4 vCPUs (AMD EPYC).", "The learned potential PET-OMat, screening and relaxations of candidate slabs, 4 runs: from 3.4 min (at most 200 atoms, 3 faces) to 14 min (at most 96 atoms, 15 faces) on 16 vCPUs (AMD EPYC), summing to 25 min.", "r²SCAN single point, 28 runs (spin-polarised): from 40 s (46 atoms, 12 k-points, cell with vacuum) to 14 min (69 atoms, 70 k-points, cell with vacuum) on 16 vCPUs (AMD EPYC), summing to 2.6 h.", "r²SCAN single point, 4 runs (138 atoms, 35 k-points, spin-polarised, cell with vacuum): 12 to 20 min each on 32 vCPUs (AMD EPYC), summing to 58 min.", "r²SCAN relaxation in a fixed cell, 15 runs (spin-polarised, cell with vacuum): from 88 s (46 atoms, 12 k-points, 6 steps) to 21 min (69 atoms, 35 k-points, 11 steps) on 16 vCPUs (AMD EPYC), summing to 75 min.", "r²SCAN relaxation in a fixed cell, 2 runs (138 atoms, 20 k-points, spin-polarised, cell with vacuum): 10 min (5 steps) and 19 min (7 steps) on 32 vCPUs (AMD EPYC).", "r²SCAN single point with band energies, 2 runs (138 atoms, 35 k-points, bands at 17 k-points, spin-polarised, cell with vacuum): 14 to 23 min each on 32 vCPUs (AMD EPYC).", "r²SCAN single point with band energies, 3 runs (spin-polarised): from 23 s (23 atoms, 40 k-points, bands at 1 k-point) to 10 min (69 atoms, 70 k-points, bands at 29 k-points, cell with vacuum) on 16 vCPUs (AMD EPYC), summing to 11 min.", "HSE06 single point with band energies, 2 runs (23 atoms, 40 k-points, spin-polarised): 2.9 min (bands at 5 k-points) and 2.9 min (bands at 7 k-points) on 16 vCPUs (AMD EPYC).", "PBEsol+U single point, 2 runs (23 atoms, 12 k-points, spin-polarised): 18 to 26 s each on 4 vCPUs (AMD EPYC).", "PBEsol+U search for the lowest filling of the orbitals (23 atoms, 12 k-points, spin-polarised, light settings): 67 s on 4 vCPUs (AMD EPYC).", "HSE06 single point with band energies (23 atoms, 40 k-points, bands at 5 k-points, spin-polarised): 15 min on 16 vCPUs (AMD EPYC).", "HSE06 single point, 2 runs (92 atoms, 6 k-points, spin-polarised, cell with vacuum): 13 to 21 min each on 32 vCPUs.", "HSE06 single point, 3 runs (46 atoms, 12 k-points, spin-polarised, cell with vacuum): 7.9 to 9.7 min each on 16 vCPUs (AMD EPYC), summing to 26 min.", "Together these used 169 vCPU-hours.", "These runs were for 6 cuts of its faces together."]}}